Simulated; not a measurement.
{"formula": "AgCd2InSe4", "space_group": "I-42m", "property": "effective masses", "method": {"name": "r²SCAN+rVV10 without spin–orbit coupling or phonons, as the bare bands' conductivity masses, averaged over each edge's carriers at 300 K", "program": "The DFT code and BoltzTraP2 26.3.1"}, "notes": ["A carrier's mass is the harmonic mean over directions.", "The distance to the next band is the least at one k-point, among the states within 0.1 eV of the edge.", "Spin–orbit coupling on its heavy atoms can change the masses markedly.", "The remaining notes are on the crystal's structure and ground state.", "r²SCAN+rVV10 puts Cu's and Ag's filled d levels too high, so such a compound's gap is typically 0.6 to 1.1 eV too narrow, and can close."], "caution": "Some of these results are doubtful; see the notes after them.", "structure": {"cell": {"a": 6.115, "c": 11.983}, "sites": [["Ag", "2a", 0, 0, 0], ["Cd", "4d", 0, 0.5, 0.25], ["In", "2b", 0, 0, 0.5], ["Se", "8i", 0.2468, 0.2468, 0.3769]], "relaxed_in": "r²SCAN+rVV10", "starting_structure": "a calculated one from the Alexandria database"}, "values": {"electron_mass_mₑ": 0.089, "electron_masses_by_direction_mₑ": {"in the ab plane": 0.092, "along c": 0.085}, "electron_density_of_states_mass_mₑ": 0.082, "effective_density_of_conduction_states_at_300_K_per_cm3": 5.9e+17, "conduction_bottom_at": "Γ", "distance_to_the_next_conduction_band_eV": 2.27, "hole_mass_mₑ": 0.68, "hole_masses_by_direction_mₑ": {"in the ab plane": 0.8, "along c": 0.53}, "hole_density_of_states_mass_mₑ": 0.81, "effective_density_of_valence_states_at_300_K_per_cm3": 1.8e+19, "valence_top_at": "Γ", "distance_to_the_next_valence_band_eV": 0.03}, "ground_state": {"method": "r²SCAN+rVV10", "program": "dft", "energy_above_hull_meV_per_atom": 1, "magnetic_order": "none"}, "notes_on_the_results": {"notes": ["The gap of these bands, 0.64 eV, is well under HSE06's with spin–orbit coupling, 1.13, so a light band's mass is probably too light."], "on_the_method": {"known_error": "These bands' gap is far from HSE06's, which our tests don't cover, and a light band's mass can then be off by a factor of two or more."}}, "run_times": {"this_property": ["r²SCAN+rVV10 single point with band energies (8 atoms, 5×5×5 k-mesh, bands at 30 k-points): 30 s on 4 vCPUs (AMD EPYC).", "r²SCAN+rVV10 single point with band energies, 5 runs (8 atoms, 5×5×5 k-mesh): from 18 s (bands at 113 k-points) to 37 s (bands at 320 k-points) on 16 vCPUs (AMD EPYC), summing to 2.4 min.", "BoltzTraP2, band interpolation and Boltzmann transport (8 atoms, 4 bands, 511 irreducible k-points): 15 s on 4 vCPUs (AMD EPYC).", "Together these used 41 vCPU-minutes."]}}